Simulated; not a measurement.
{"formula": "Ge2SeS", "space_group": "P2_1/m", "property": "point defect", "of": {"defect": "interstitial H"}, "method": {"name": "HSE06 supercell at one k-point, with the atoms held where r²SCAN+rVV10 left them after a search in PBEsol, and corrected for its size", "program": "VASP 6.6.1, with our DFT code for the band gap and the permittivities, and pydefect 0.10.1 for the correction", "known_error": "Hydrogen's levels were 0.09 eV from measured ones on average in eight semiconductors."}, "notes": ["Charges from +1 to −1 were calculated, in a supercell of 48 atoms whose images lie 9.7 Å apart. There, at one mean-value k-point, away from Γ, VASP relaxed twelve defect structures with PBEsol, and then, with r²SCAN+rVV10, the best at each charge that the defect held. A relaxation stops, often at its first step in the second functional, once it is predicted to gain under 4 meV more in the first or 8 meV in the second, and that gain is counted. One that runs out of steps may have up to 50 meV left. The size correction (after Kumagai and Oba) uses a static permittivity of 17 to 22 by axis.", "Only its likeliest places were calculated, so a lower one may have been missed. Only the nearest neighbours are listed, so longer bonds may be left out.", "The remaining notes are on the crystal's structure and ground state.", "The gap in r²SCAN+rVV10 is typically 20 to 30% too narrow, by our tests."], "values": {"host_band_gap_eV": 1.54, "stable_charges": [1, -1], "transition_levels": [{"charges": "+1/-1", "above_valence_band_eV": 0.83, "below_conduction_band_eV": 0.71}]}, "structure": {"cell": {"a": 4.499, "b": 3.708, "c": 10.725, "beta": 90.54}, "sites": [["Ge", "2e", 0.1103, 0.25, 0.3669], ["Ge", "2e", 0.3631, 0.25, 0.8847], ["Se", "2e", 0.5082, 0.25, 0.6536], ["S", "2e", 0.9856, 0.25, 0.1462]], "relaxed_in": "r²SCAN+rVV10", "starting_structure": "an ordered model of a disordered alloy, made by putting other elements into a structure from the Materials Project or the Crystallography Open Database and relaxing it with the learned potential PET-OMat"}, "ground_state": {"method": "r²SCAN+rVV10", "program": "our DFT code", "energy_above_hull_meV_per_atom": 30, "magnetic_order": "none"}, "repeats": [{"of": "the study of a defect in HSE06", "report": ["Our DFT code repeated one HSE06 run for each charge that counts, on the structure that was picked from VASP's runs, with its own PAW files. Counting from the valence-band top, it has (+1/−1) at 0.82 eV (0.83 eV). VASP's values are in brackets. The gap, the step from the supercell's k-point to the true valence-band top and the permittivity weren't repeated. Our DFT code's orbitals weren't examined, so VASP's runs decide which states count."], "run_times": {"this_calculation": ["Our DFT code, HSE06 single point, 4 runs (1 k-point): from 42 s (49 atoms, charged cell) to 2.0 min (49 atoms, spin-polarised) on 16 vCPUs (AMD EPYC), summing to 4.3 min.", "pydefect, finite-size charge corrections, 2 runs: 3 s each on 4 vCPUs (AMD EPYC).", "Our DFT code, r²SCAN+rVV10 single point with band energies (8 atoms, 120 k-points, bands at 26 k-points): 14 s on 4 vCPUs (AMD EPYC).", "Together these used 70 vCPU-minutes."]}}], "notes_on_the_results": {"notes": ["VASP then ran HSE06 on three of the defect's structures and on the perfect cell, with the atoms held. Those are the states that were stable in r²SCAN or might become so, and the hybrid hasn't tested any other charge. The valence-band top is the perfect cell's highest level, moved by r²SCAN's step from its k-point to the true top, and the gap of 1.5 eV is HSE06's by our DFT code.", "As the Fermi level rises through the gap, the defect's charge goes from +1 to −1. (+1/−1) lies 0.83 eV above the valence-band top and 0.71 eV below the conduction-band bottom. It takes more than one electron at once (negative U), and there the charge 0 lies 0.60 eV higher.", "Counting from the valence-band top, the study from r²SCAN+rVV10's energies, in the same gap, has (+1/−1) at 0.74 eV.", "At a charge of +1, it has 1 S at 1.36 Å, and one Ge atom has moved 1.1 Å away from it. At a charge of −1, it has 2 Ge at 1.76 Å."]}, "run_times": {"this_property": ["Our DFT code, r²SCAN single point, 2 runs (8 atoms): 7 s (60 k-points) and 12 s (200 k-points) on 4 vCPUs (AMD EPYC).", "Our DFT code, r²SCAN single point with band energies, 3 runs (8 atoms): from 6 s (60 k-points, bands at 24 k-points) to 16 s (60 k-points, bands at 110 k-points) on 4 vCPUs (AMD EPYC), summing to 33 s.", "Our DFT code, HSE06 single point with band energies (8 atoms, 96 k-points, bands at 4 k-points): 1.8 min on 16 vCPUs (AMD EPYC).", "Our DFT code, r²SCAN DFPT Γ-point phonons, permittivity and Born charges with their ground state (8 atoms, 120 k-points, 360-point k-mesh for the density and further k-points of its own for the field's response): 2.0 min on 16 vCPUs (AMD EPYC).", "pydefect, finite-size charge corrections, 14 runs: 2 to 4 s each on 4 vCPUs, summing to 45 s.", "Its runs, timed or not, include those on the perfect crystal, and the semilocal search for the defect's structures."]}}